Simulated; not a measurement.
{"series": "H that leaves one passivated site, to end in a nearby bond (at H94, a dangling bond on Ge, backed by three Ge) in a stack of HfO₂ on Ge(001), by the charge", "what_changes": "the charge", "about": "These values are gathered from the members' own records, and the series may have further members that aren't given here. A pair of members is compared in the methods that have both. The methods disagree on it if two put it in opposite orders, each by more than any stated margin, and it's otherwise too close to tell if one is within that margin. Signs are counted likewise. A percentage is null where the mean size is within the margin. Agreement between methods doesn't show that they're right.", "quantities": [{"quantity": "the reverse barrier, in eV", "methods_and_checks": [{"for": ["no added charge"], "about": "Plane-wave PAW DFT, with waves that fade out about a cutoff of 510 eV and end at 561, the one k-point (¼, ¼, ¼) and 0.01 eV of Gaussian smearing. A learned potential proposed each route, and r²SCAN and HSE06 each relaxed its ends and its elastic band, unless a member's note says otherwise. The other hybrids are single points on HSE06's path, and the other functionals on r²SCAN's. Each member has its own lowest route, so the partner atoms can differ, as well as what the series changes. A route has a start and an end. Each is this route's own local minimum, with the reactants or the products side by side, and their lowest form can lie well under it. Against 10 measured activation energies of H₂'s reaction with dangling bonds and of the H's loss, with zero-point terms, HSE06 was 0.35 eV off on average (16% of their size). That missed our marks, but beat predicting no change between like cases. The others' mean misses were: HISS 0.36 eV (17%), r²SCAN 0.39 eV (18%). At the Si and Ge of a channel, its barriers counted from H₂ in the gas were on average 0.33 eV too low (21%), and its energies to free an H atom 0.48 eV too high (18%). Some of the measured barriers count from H₂ dissolved in the oxide, which could move that first error by 0.1 eV (6%) either way. Those are all in Si, SiGe, SiC or SiO₂, and no other material's, passivant's or step's energy was checked."}, {"for": ["+1"], "about": "Plane-wave PAW DFT, with waves that fade out about a cutoff of 510 eV and end at 561, the one k-point (¼, ¼, ¼) and 0.01 eV of Gaussian smearing. A learned potential proposed each route, and r²SCAN and HSE06 each relaxed its ends and its elastic band, unless a member's note says otherwise. The other hybrids are single points on HSE06's path, and the other functionals on r²SCAN's. Each member has its own lowest route, so the partner atoms can differ, as well as what the series changes. A route has a start and an end. Each is this route's own local minimum, with the reactants or the products side by side, and their lowest form can lie well under it. Against 10 measured activation energies of H₂'s reaction with dangling bonds and of the H's loss, with zero-point terms, HSE06 was 0.35 eV off on average (16% of their size). That missed our marks, but beat predicting no change between like cases. The others' mean misses were: HISS 0.36 eV (17%), r²SCAN 0.39 eV (18%). At the Si and Ge of a channel, its barriers counted from H₂ in the gas were on average 0.33 eV too low (21%), and its energies to free an H atom 0.48 eV too high (18%). Some of the measured barriers count from H₂ dissolved in the oxide, which could move that first error by 0.1 eV (6%) either way. Those are all in Si, SiGe, SiC or SiO₂, and no other material's, passivant's or step's energy was checked. For HfO₂ on Ge(001), the HSE06 barrier for holes from Ge into amorphous HfO₂, as a mean over its interfaces, is 0.86 eV (32%) under the median of 6 laboratories' measurements, which span 0.6 eV. For HfO₂ on Ge(001), the HSE06 barrier for electrons from Ge into amorphous HfO₂, as a mean over its interfaces, is 1.05 eV (53%) over the median of 3 laboratories' measurements. "}], "members": [{"member": "no added charge", "note": "It breaks Ge80–Ge88 and Ge83–H216. It forms Ge88–H216. In HSE06 H216 ends on Ge88 alone, and not midway in a bond. The two paths differ in whether Ge80–H216 changes, so some of the functionals' spread may come from that.", "HSE06": 0.75, "HISS": 0.87, "r²SCAN": 0.7, "RPBE": 0.57}, {"member": "+1", "note": "It breaks Ge80–Ge88, Ge83–H216, O93–Hf137, Hf119–O125, Hf119–O190, Hf128–O196, O150–Hf202, O151–Hf177 and Hf153–O198. It forms Ge80–H216, Ge88–H216, O125–Hf202 and Hf131–O198. In HSE06 and r²SCAN the program warned that an end may lie above its minimum, which would make the barrier from it too low. In HSE06 an atom over 5 Å away moves by over 0.4 Å between the ends, so the energies may include a change in the stack itself. In HSE06 the path from the end has to climb at least 2.12 eV out of a well past the top, which is more than its barrier. So no rate is given that way. In HSE06 the path passes a well of at least 2.12 eV, so it is more than one step, and only one of its tops was climbed. In HSE06 the path dips at least 0.97 eV under its start on that side of the top, so the barrier from that dip is higher. In r²SCAN the path from the end has to climb at least 1.83 eV out of a well past the top, which is more than its barrier. So no rate is given that way. In r²SCAN the path passes a well of at least 1.83 eV, so it is more than one step, and only one of its tops was climbed. In r²SCAN the path dips at least 0.76 eV under its start on that side of the top, so the barrier from that dip is higher. The two paths differ in whether O93–Hf137, Hf119–O125, Hf119–O190, Hf128–O196, O150–Hf202, O151–Hf177, Hf153–O198, O125–Hf202 and Hf131–O198 change, so some of the functionals' spread may come from that.", "HSE06": 0.57, "HISS": 0.72, "r²SCAN": 0.47}], "agreement": {"margin": 0.05, "all methods": {"on_each_member's_sign": {"agree": 2, "disagree": 0}, "on_each_pair's_order": {"agree": 1, "disagree": 0}}, "HISS against HSE06": {"on_each_member's_sign": {"agree": 2, "disagree": 0}, "on_each_pair's_order": {"agree": 1, "disagree": 0}, "mean_difference": 0.135, "mean_absolute_difference_as_percent_of_the_mean_size": 20.5, "mean_absolute_difference_in_changes_between_members_as_percent_of_their_mean_size": 16.7}, "r²SCAN against HSE06": {"on_each_member's_sign": {"agree": 2, "disagree": 0}, "on_each_pair's_order": {"agree": 1, "disagree": 0}, "mean_difference": -0.075, "mean_absolute_difference_as_percent_of_the_mean_size": 11.4, "mean_absolute_difference_in_changes_between_members_as_percent_of_their_mean_size": 27.8}}}, {"quantity": "the top's height over the separated reactants, with the site neutral, any molecule in the gas and any carrier at the band edge of Ge, in eV", "methods_and_checks": [{"for": ["no added charge"], "about": "Plane-wave PAW DFT, with waves that fade out about a cutoff of 510 eV and end at 561, the one k-point (¼, ¼, ¼) and 0.01 eV of Gaussian smearing. A learned potential proposed each route, and r²SCAN and HSE06 each relaxed its ends and its elastic band, unless a member's note says otherwise. The other hybrids are single points on HSE06's path, and the other functionals on r²SCAN's. Each member has its own lowest route, so the partner atoms can differ, as well as what the series changes. A route has a start and an end. Each is this route's own local minimum, with the reactants or the products side by side, and their lowest form can lie well under it. Against 10 measured activation energies of H₂'s reaction with dangling bonds and of the H's loss, with zero-point terms, HSE06 was 0.35 eV off on average (16% of their size). That missed our marks, but beat predicting no change between like cases. The others' mean misses were: HISS 0.36 eV (17%), r²SCAN 0.39 eV (18%). At the Si and Ge of a channel, its barriers counted from H₂ in the gas were on average 0.33 eV too low (21%), and its energies to free an H atom 0.48 eV too high (18%). Some of the measured barriers count from H₂ dissolved in the oxide, which could move that first error by 0.1 eV (6%) either way. Those are all in Si, SiGe, SiC or SiO₂, and no other material's, passivant's or step's energy was checked."}, {"for": ["+1"], "about": "Plane-wave PAW DFT, with waves that fade out about a cutoff of 510 eV and end at 561, the one k-point (¼, ¼, ¼) and 0.01 eV of Gaussian smearing. A learned potential proposed each route, and r²SCAN and HSE06 each relaxed its ends and its elastic band, unless a member's note says otherwise. The other hybrids are single points on HSE06's path, and the other functionals on r²SCAN's. Each member has its own lowest route, so the partner atoms can differ, as well as what the series changes. A route has a start and an end. Each is this route's own local minimum, with the reactants or the products side by side, and their lowest form can lie well under it. Against 10 measured activation energies of H₂'s reaction with dangling bonds and of the H's loss, with zero-point terms, HSE06 was 0.35 eV off on average (16% of their size). That missed our marks, but beat predicting no change between like cases. The others' mean misses were: HISS 0.36 eV (17%), r²SCAN 0.39 eV (18%). At the Si and Ge of a channel, its barriers counted from H₂ in the gas were on average 0.33 eV too low (21%), and its energies to free an H atom 0.48 eV too high (18%). Some of the measured barriers count from H₂ dissolved in the oxide, which could move that first error by 0.1 eV (6%) either way. Those are all in Si, SiGe, SiC or SiO₂, and no other material's, passivant's or step's energy was checked. For HfO₂ on Ge(001), the HSE06 barrier for holes from Ge into amorphous HfO₂, as a mean over its interfaces, is 0.86 eV (32%) under the median of 6 laboratories' measurements, which span 0.6 eV. For HfO₂ on Ge(001), the HSE06 barrier for electrons from Ge into amorphous HfO₂, as a mean over its interfaces, is 1.05 eV (53%) over the median of 3 laboratories' measurements. "}], "members": [{"member": "no added charge", "note": "It breaks Ge80–Ge88 and Ge83–H216. It forms Ge88–H216. In HSE06 H216 ends on Ge88 alone, and not midway in a bond. The two paths differ in whether Ge80–H216 changes, so some of the functionals' spread may come from that."}, {"member": "+1", "note": "It breaks Ge80–Ge88, Ge83–H216, O93–Hf137, Hf119–O125, Hf119–O190, Hf128–O196, O150–Hf202, O151–Hf177 and Hf153–O198. It forms Ge80–H216, Ge88–H216, O125–Hf202 and Hf131–O198. In HSE06 and r²SCAN the program warned that an end may lie above its minimum, which would make the barrier from it too low. In HSE06 an atom over 5 Å away moves by over 0.4 Å between the ends, so the energies may include a change in the stack itself. In HSE06 the path from the end has to climb at least 2.12 eV out of a well past the top, which is more than its barrier. So no rate is given that way. In HSE06 the path passes a well of at least 2.12 eV, so it is more than one step, and only one of its tops was climbed. In HSE06 the path dips at least 0.97 eV under its start on that side of the top, so the barrier from that dip is higher. In r²SCAN the path from the end has to climb at least 1.83 eV out of a well past the top, which is more than its barrier. So no rate is given that way. In r²SCAN the path passes a well of at least 1.83 eV, so it is more than one step, and only one of its tops was climbed. In r²SCAN the path dips at least 0.76 eV under its start on that side of the top, so the barrier from that dip is higher. The two paths differ in whether O93–Hf137, Hf119–O125, Hf119–O190, Hf128–O196, O150–Hf202, O151–Hf177, Hf153–O198, O125–Hf202 and Hf131–O198 change, so some of the functionals' spread may come from that."}]}]}